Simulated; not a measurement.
{"formula": "RbBe2P3O10", "space_group": "C2/c", "property": "phonon spectrum", "method": {"name": "harmonic phonons by finite displacements in r²SCAN", "program": "The DFT code for the forces and phonopy 4.13 for the interpolation, with our own scripts for the force constants and sums", "known_error": "In our tests of r²SCAN on insulators without moments, the highest optical frequency at Γ, without any longitudinal shift, was typically 1.3% from the measured one (91 crystals) and the entropy at 298 K 1.2% (62), with nine in ten within about 6 and 4%, but one soft polar mode was 30% too low."}, "notes": ["The force constants are from frozen waves at 6 distinct wavevectors, on a superlattice that is at least 15 Å across.", "The LO–TO splitting is from Born charges and ε∞ found by perturbation theory with r²SCAN.", "The optical frequencies at Γ are without the shift of the longitudinal modes.", "The sums over the modes are given whether or not the crystal survives to each temperature, and leave out anharmonicity and thermal expansion.", "An instability between the calculated wavevectors could be missed, as could a weak one to a uniform strain.", "The Debye temperature is that of a Debye spectrum with the same mean frequency, and can lie far from the usual one, which rests on the sound waves.", "The dispersion's lines are in the reciprocal axes of the conventional cell, and run from Γ up to the wave that doubles the primitive cell. A point with * is interpolated, which is least sure for the lowest branches, and can make a real mode imaginary. At ζ = 0 the longitudinal modes have their shift for that direction. Only the lowest and the highest modes are listed, and … stands for the rest.", "Wavevectors q are in the reciprocal axes of the conventional cell.", "The remaining notes are on the crystal's structure and ground state.", "The gap in r²SCAN is typically 20 to 30% too narrow, by our tests."], "values": {"has_imaginary_modes": false, "highest_frequency_cm-1": 1307, "optical_frequencies_at_gamma_cm-1": [35, 52, 54, 69, 74, 78, 91, 94, 106, 106, 108, 137, 149, 154, 168, 182, 198, 222, 230, 235, 247, 253, 265, 265, 266, 273, 293, 307, 308, 318, 324, 358, 362, 369, 369, 377, 383, 442, 443, 447, 454, 467, 477, 481, 486, 497, 497, 502, 506, 515, 538, 539, 550, 604, 618, 625, 627, 663, 678, 693, 695, 718, 719, 725, 730, 756, 779, 791, 805, 808, 811, 825, 841, 904, 907, 977, 981, 1058, 1061, 1093, 1099, 1128, 1135, 1139, 1148, 1153, 1155, 1182, 1191, 1192, 1227, 1266, 1289], "highest_longitudinal_frequency_at_gamma_cm-1": 1307, "frequencies_at_zone_boundary_cm-1": {"q = (0, 0, 1/2)": [40, 40, 50, 50, 62, 62, 71, 71, 75, 75, 95, 95, 123, 123, 127, 127, 168, 168, 185, 185, 213, 213, 233, 233, 261, 261, 276, 276, 282, 282, 316, 316, 328, 328, 352, 352, 363, 363, 386, 386, 445, 445, 454, 454, 478, 478, 481, 481, 486, 486, 507, 507, 528, 528, 551, 551, 602, 602, 634, 634, 669, 669, 698, 698, 710, 710, 751, 751, 770, 770, 799, 799, 821, 821, 834, 834, 907, 907, 979, 979, 1059, 1059, 1102, 1102, 1132, 1132, 1140, 1140, 1165, 1165, 1192, 1192, 1215, 1215, 1297, 1297], "q = (1, 0, 0)": [45, 49, 54, 58, 73, 75, 77, 78, 83, 98, 117, 127, 158, 161, 161, 161, 166, 170, 188, 200, 216, 224, 233, 245, 250, 260, 268, 269, 277, 286, 290, 292, 293, 324, 341, 353, 390, 392, 392, 408, 423, 424, 433, 437, 460, 471, 471, 489, 494, 501, 502, 509, 519, 544, 558, 574, 601, 602, 605, 612, 683, 686, 695, 700, 710, 742, 753, 769, 780, 784, 786, 788, 794, 812, 821, 831, 908, 938, 973, 1008, 1066, 1069, 1087, 1094, 1133, 1137, 1140, 1157, 1162, 1164, 1176, 1195, 1246, 1252, 1260, 1261], "q = (1/2, 1/2, 0)": [46, 50, 51, 52, 66, 70, 82, 85, 89, 92, 107, 109, 119, 130, 155, 164, 174, 176, 184, 186, 197, 201, 229, 247, 254, 262, 270, 277, 280, 284, 300, 301, 320, 324, 350, 363, 369, 378, 381, 399, 430, 439, 443, 452, 465, 473, 474, 486, 495, 499, 502, 509, 521, 522, 565, 568, 597, 602, 618, 631, 678, 682, 693, 705, 716, 721, 733, 752, 778, 789, 793, 798, 807, 809, 831, 831, 907, 925, 984, 1000, 1061, 1065, 1089, 1096, 1134, 1138, 1142, 1144, 1164, 1173, 1184, 1196, 1211, 1244, 1274, 1281], "q = (1/2, 1/2, 1/2)": [47, 51, 52, 60, 66, 68, 74, 81, 84, 102, 107, 128, 129, 139, 143, 149, 161, 164, 170, 181, 217, 220, 232, 247, 260, 260, 275, 277, 279, 281, 285, 299, 319, 322, 365, 366, 370, 371, 385, 398, 432, 442, 443, 456, 469, 472, 477, 479, 484, 487, 504, 509, 522, 526, 554, 570, 600, 606, 618, 624, 674, 687, 692, 698, 718, 723, 743, 748, 783, 783, 789, 796, 803, 814, 822, 843, 912, 915, 978, 996, 1061, 1064, 1091, 1098, 1135, 1137, 1140, 1146, 1159, 1167, 1188, 1193, 1232, 1255, 1268, 1272], "q = (1, 0, 1/2)": [52, 52, 69, 69, 75, 75, 81, 81, 97, 97, 114, 114, 150, 150, 159, 159, 180, 180, 197, 197, 203, 203, 237, 237, 257, 257, 268, 268, 279, 279, 294, 294, 315, 315, 348, 348, 383, 383, 404, 404, 428, 428, 444, 444, 463, 463, 475, 475, 493, 493, 509, 509, 530, 530, 565, 565, 600, 600, 610, 610, 687, 687, 698, 698, 728, 728, 755, 755, 772, 772, 796, 796, 804, 804, 830, 830, 924, 924, 994, 994, 1065, 1065, 1089, 1089, 1136, 1136, 1148, 1148, 1164, 1164, 1193, 1193, 1243, 1243, 1262, 1262]}, "dispersion_cm-1": {"(ζ, 0, 0)": {"ζ = 0": [0, 0, 0, 35, 52, 56, 69, 74, 88, 91, 94, 105, 106, 108, 137, 149, 154, "…", 1192, 1197, 1227, 1289, 1297], "ζ = 1/2*": [37, 42, 51, 60, 69, 74, 77, 80, 81, 91, 108, 113, 117, 137, 145, "…", 1196, 1214, 1231, 1282, 1286], "ζ = 1": [45, 49, 54, 58, 73, 75, 77, 78, 83, 98, 117, 127, 158, 161, 161, 161, "…", 1195, 1246, 1252, 1260, 1261]}, "(0, ζ, 0)": {"ζ = 0": [0, 0, 0, 35, 52, 54, 69, 74, 79, 94, 101, 105, 106, 108, 137, 149, 154, "…", 1192, 1214, 1249, 1266, 1289], "ζ = 1/2*": [46, 48, 50, 66, 75, 76, 80, 82, 89, 102, 103, 126, 127, 127, 136, "…", 1196, 1230, 1257, 1262, 1272], "ζ = 1": [45, 49, 54, 58, 73, 75, 77, 78, 83, 98, 117, 127, 158, 161, 161, 161, "…", 1195, 1246, 1252, 1260, 1261]}, "(0, 0, ζ)": {"ζ = 0": [0, 0, 0, 35, 52, 56, 69, 74, 86, 91, 94, 105, 108, 108, 137, 149, 154, "…", 1192, 1200, 1227, 1289, 1303], "ζ = 1/4*": [27, 32, 41, 43, 53, 54, 71, 73, 79, 86, 93, 93, 112, 123, 135, "…", 1192, 1206, 1224, 1292, 1301], "ζ = 1/2": [40, 40, 50, 50, 62, 62, 71, 71, 75, 75, 95, 95, 123, 123, 127, 127, 168, 168, 185, 185, 213, 213, 233, 233, 261, 261, 276, 276, 282, 282, "…", 1140, 1140, 1165, 1165, 1192, 1192, 1215, 1215, 1297, 1297]}}, "density_of_states": {"bin_width_cm-1": 100, "percent_of_modes": [11, 11, 11, 9, 11, 7, 7, 9, 4, 4, 4, 9, 4, 0]}, "mean_frequency_cm-1": 552, "mean_frequency_by_element_cm-1": {"Rb": 68, "Be": 661, "P": 652, "O": 549}, "debye_temperature_of_the_mean_frequency_K": 1059, "widest_gap_cm-1": 58, "branch_groups": [{"branches": 34, "range_cm-1": [0, 331], "kinetic_energy_percent": {"O": 65, "Rb": 18, "P": 15}}, {"branches": 6, "range_cm-1": [339, 412], "kinetic_energy_percent": {"O": 76, "P": 17}}, {"branches": 16, "range_cm-1": [421, 577], "kinetic_energy_percent": {"O": 68, "P": 19, "Be": 13}}, {"branches": 4, "range_cm-1": [597, 635], "kinetic_energy_percent": {"O": 81, "P": 12}}, {"branches": 16, "range_cm-1": [663, 844], "kinetic_energy_percent": {"Be": 49, "O": 35, "P": 17}}, {"branches": 4, "range_cm-1": [902, 1008], "kinetic_energy_percent": {"O": 75, "P": 21}}, {"branches": 2, "range_cm-1": [1058, 1069], "kinetic_energy_percent": {"O": 90}}, {"branches": 2, "range_cm-1": [1086, 1109], "kinetic_energy_percent": {"O": 81, "P": 13}}, {"branches": 12, "range_cm-1": [1128, 1307], "kinetic_energy_percent": {"O": 61, "P": 38}}], "zero_point_energy_meV_per_atom": 102.7, "vibrational_free_energy_meV_per_atom": {"50 K": 102, "100 K": 101, "200 K": 93, "298 K": 80, "600 K": 11, "1000 K": -130}, "vibrational_entropy_J_per_K_mol_atoms": {"50 K": 1.6, "100 K": 4.5, "200 K": 10.2, "298 K": 15.3, "600 K": 27.9, "1000 K": 39.3}, "isochoric_heat_capacity_J_per_K_mol_atoms": {"50 K": 2.7, "100 K": 5.8, "200 K": 11.0, "298 K": 14.8, "600 K": 20.8, "1000 K": 23.2}, "isochoric_specific_heat_at_298_K_J_per_g_K": 0.667, "mean_on_site_force_constant_N_per_m": {"Rb": 27, "Be": 255, "P": 1072, "O": 404}, "rms_displacement_along_one_axis_at_298_K_Å": {"Rb": 0.153, "Be": 0.094, "P": 0.085, "O": 0.106}, "rms_displacement_along_one_axis_at_0_K_Å": {"Rb": 0.056, "Be": 0.061, "P": 0.042, "O": 0.059}, "rms_displacement_by_axis_at_298_K_Å": {"Rb": {"a": 0.172, "b": 0.126, "c": 0.178}, "Be": {"a": 0.096, "b": 0.092, "c": 0.094}, "P": {"a": 0.084, "b": 0.083, "c": 0.087}, "O": {"a": 0.107, "b": 0.104, "c": 0.108}}}, "structure": {"cell": {"a": 12.213, "b": 8.715, "c": 8.956, "beta": 117.4}, "sites": [["Rb", "4e", 0, 0.2001, 0.25], ["Be", "8f", 0.2438, 0.0438, 0.0623], ["P", "4e", 0, 0.6188, 0.25], ["P", "8f", 0.1828, 0.1849, 0.7467], ["O", "8f", 0.0486, 0.2709, 0.6523], ["O", "8f", 0.106, 0.4727, 0.8763], ["O", "8f", 0.1707, 0.0675, 0.8625], ["O", "8f", 0.1955, 0.115, 0.6018], ["O", "8f", 0.2246, 0.1893, 0.1629]], "relaxed_in": "r²SCAN", "starting_structure": "a measured one from the Crystallography Open Database"}, "ground_state": {"method": "r²SCAN", "program": "dft", "energy_above_hull_meV_per_atom": 0, "magnetic_order": "none"}, "notes_on_the_results": {"notes": ["The zone's boundary is listed only where a wave doubles the cell. The softest mode there has 45% of its kinetic energy on Rb, 34% on O and 19% on P. Rb moves furthest."]}, "run_times": {"this_property": ["r²SCAN single point (32 atoms, 32 k-points): 26 s on 4 vCPUs (AMD EPYC).", "r²SCAN single point, 219 runs: from 7 s (32 atoms, 32 k-points) to 23 s (64 atoms, 16 k-points) on 16 vCPUs (AMD EPYC), summing to 58 min.", "r²SCAN DFPT permittivity and Born charges with their ground state (32 atoms, 3×3×3 k-mesh, further k-points of its own for the field's response): 19 s on 16 vCPUs (AMD EPYC).", "phonopy, phonon spectrum and thermal properties from given force constants (32 atoms): 9 s on 4 vCPUs (AMD EPYC).", "phonopy, phonon density of states from given force constants (32 atoms): 4 s on 4 vCPUs (AMD EPYC).", "phonopy, phonon dispersion from given force constants (32 atoms): 2 s on 4 vCPUs (AMD EPYC).", "Together these used 16 vCPU-hours."]}}